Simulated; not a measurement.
{"step": "CCHCHCHC* → CCHCHCC* + H*", "covered_by": "Al*, 16 in the cell, or 15.6 a nm²", "face": "IrAl(110)", "about": "Part of a network of reactions for the thermal atomic layer deposition of IrAl on itself. The slab was cut from the crystal at rev-vdW-DF2's lattice (a = 3.006 Å), and is 6.5 Å thick, with its lowest 50% of atoms held and Al and Ir outermost. In rev-vdW-DF2 it had the lowest surface energy, by only 1 to 3%, of 8 endings of 5 low-index faces that aren't polar, each in its smallest cell, at chemical potentials midway between those of the film's equilibria with its two neighbouring solids. In rev-vdW-DF2's tests of this slab with Cl, CO and an adatom, a finer k-mesh than the energies' moved an energy of adsorption by up to 0.04 eV (2.2%), a wider cell (where the site was the same) by 0.02 eV (1.0%), and more held layers by 0.08 eV (4.1%), where the percentages are of those energies' mean size.", "method": "Plane-wave PAW DFT in our DFT code. rev-vdW-DF2 made the structures and vibrations, from starts that learned potentials proposed, and r²SCAN+rVV10, optB88-vdW and RPBE are single points on those structures. optB88-vdW is close kin to rev-vdW-DF2, so their agreement shows little. RPBE has no dispersion, so it binds large fragments too weakly, to the slab and to each other. A star marks what is adsorbed. Energies are electronic, with no zero-point energy unless they say so. PET-MAD ran with D3 dispersion. The slab is Al32Ir32, with its lowest 32 atoms held, in a cell of 1.02 nm² by 25 Å, with a dipole correction. Its k-mesh is 2×2 shifted for structures and 3×3 for energies, which are extrapolated from a Gaussian smearing of 0.2 eV. Each energy had a search for lower electronic states. rev-vdW-DF2's also tested for a magnet, and the other methods have spin only where it found one. In a bond or a structure the slab's atoms are marked (s) and the layer's (l), and z is from the slab's highest atom under the layer alone. Atoms count as bonded within 1.22 times the sum of their covalent radii plus 0.1 Å, and hollows of different stacking aren't told apart. Wavenumbers are with the slab held still, so by the reduced mass the stretch of a bond to one of its atoms is too low, by up to about half where that atom is much the lighter. The layer is held still too, so the stretch of a heavy atom's bond to one of its light atoms can be several times too low. The layer serves as the surface. Its atoms stay near their places in the lowest arrangement found in which all touch the slab, and none of the slab's moves by over about 1.8 Å. Each energy is taken against that layer alone. Whatever the equation names is added to the whole layer. Whether such a layer would form, or last at a process's temperature, isn't tested here. Each reactant and product is at its lowest found, in a cell of its own with the whole layer.", "the_layer_alone_in_rev-vdW-DF2": {"copies_by_their_bonds": {"Al to 1 Al and 2 Ir": 8, "Al to 2 Al and 1 Ir": 8}, "contacts_of_bonding_length_between_copies": {"Al–Al": 48}}, "search": "The learned potential PET-MAD began 18 scans and 40 guesses with the bonds half made, and refined the lowest. DFT tried 3 of its lowest paths, and a lower one may exist. Moves between sites are taken to be faster than the step.", "known_errors": ["Against 15 barriers of small molecules on Ru, Rh, Ir and NiAl, derived from measurements (three are those of functionals that match molecular beams, one of them RPBE), the mean absolute error was 0.41 eV (46% of the mean size) in rev-vdW-DF2, 0.50 (55%) in r²SCAN+rVV10, 0.35 (39%) in optB88-vdW and 0.16 (18%) in RPBE. On average rev-vdW-DF2 put the 7 from the gas 0.56 eV (77%) too low, the 5 splittings on the surface 0.29 eV (31%) too low and the 3 recombinations 0.28 eV (22%) too high. In rev-vdW-DF2, 29 differences between them of over 0.2 eV (0.87 on average) were 58% off, and 86% had the right sign. So rev-vdW-DF2 missed our pass mark (0.2 eV and 25%, with differences under 50% off and 85% right in sign). RPBE met it. Trends between faces are barely tested. No measured case had a halogen, a precursor or a large ligand, or was on Mo or a silicide.", "That check is of clean faces. Among spectators only two values were checked, water's binding among O on Ru and CO's barrier to burning among O on Rh (with 0.44 of a layer, against the measured 0.5), and the mean absolute error was 0.18 eV (20% of the mean size) in rev-vdW-DF2, 0.33 (37%) in r²SCAN+rVV10, 0.18 (21%) in optB88-vdW and 0.27 (30%) in RPBE. These are too few for a pass.", "A lower arrangement may exist. A fragment that is no step's reactant has seldom had such a start.", "Of 161 random states and tops on covered faces, a search twice as long from another seed found one lower by over 0.1 eV for 29 (18%), by 1.12 eV at most, and only a higher one for 25. It found one for 1 of the 2 that had none.", "In 14 random cases with no spin in the narrower cells, VASP's r²SCAN+rVV10 gave the saddles' heights over their two ends within 0.008 eV of this program's on average (1.0% of their mean size), and 0.04 eV at worst."], "outcome": "The top is a saddle that was converged on DFT's forces, with a negative curvature along its mode. DFT relaxations from its two sides gave the structures before and after it. Those could stop at 0.05 eV/Å, so either may be a shelf and no true minimum.", "top_above_the_reactants_eV": {"covered": {"rev-vdW-DF2": 1.98, "r²SCAN+rVV10": 2.11, "optB88-vdW": 1.95, "RPBE": 2.09, "range": "0.16 eV, 8% of their mean size (0.16 eV without RPBE)"}, "clean": {"rev-vdW-DF2": 1.93, "r²SCAN+rVV10": 1.96, "optB88-vdW": 1.97, "RPBE": 2.13}}, "top_above_the_products_eV": {"covered": {"rev-vdW-DF2": 1.23, "r²SCAN+rVV10": 1.39, "optB88-vdW": 1.24, "RPBE": 1.09, "range": "0.30 eV, 24% of their mean size (0.16 eV without RPBE)"}, "clean": {"rev-vdW-DF2": 1.27, "r²SCAN+rVV10": 1.29, "optB88-vdW": 1.31, "RPBE": 1.28}}, "reaction_energy_eV": {"covered": {"rev-vdW-DF2": 0.75, "r²SCAN+rVV10": 0.72, "optB88-vdW": 0.71, "RPBE": 1.0, "range": "0.29 eV, 36% of their mean size (0.04 eV without RPBE)", "signs": "agree"}, "clean": {"rev-vdW-DF2": 0.66, "r²SCAN+rVV10": 0.67, "optB88-vdW": 0.66, "RPBE": 0.85}}, "rise_of_the_top_from_the_clean_face_eV": {"rev-vdW-DF2": 0.27, "r²SCAN+rVV10": 0.35, "optB88-vdW": -0.09, "RPBE": 0.28, "range": "0.44 eV, 178% of their mean size (0.44 eV without RPBE)", "signs": "differ"}, "rates": {"about": "By transition-state theory, at kT/h over the highest in free energy of the top and the two sides, with no tunnelling, diffusion or count of equivalent paths. Where two fragments meet, a constant is per site, and is to be multiplied by both coverages. The adsorbate's atoms vibrate harmonically on a rigid slab, with imaginary modes and those under 50 cm⁻¹ raised to that, which understates the entropy of what is loosely bound. They leave out the layer's own vibrations and the entropy of its arrangements.", "°C": [200, 300, 400], "forward": {"rev-vdW-DF2_zero_point_change_to_the_top_eV": -0.21, "rev-vdW-DF2_prefactor_over_the_top_at_300_°C_per_s": "7.8e+12", "log10_rate_constant_per_s": {"rev-vdW-DF2": [-6.0, -2.7, -0.3], "r²SCAN+rVV10": [-7.4, -3.8, -1.3], "optB88-vdW": [-5.7, -2.4, 0.0], "RPBE": [-7.2, -3.7, -1.1], "range": [1.7, 1.4, 1.3], "range_without_RPBE": [1.7, 1.4, 1.3]}}, "backward": {"rev-vdW-DF2_zero_point_change_to_the_top_eV": -0.05, "rev-vdW-DF2_prefactor_over_the_top_at_300_°C_per_s": "1.3e+13", "log10_rate_constant_per_s": {"rev-vdW-DF2": [0.6, 2.8, 4.4], "r²SCAN+rVV10": [-1.2, 1.4, 3.2], "optB88-vdW": [0.5, 2.7, 4.3], "RPBE": [2.0, 4.0, 5.4], "range": [3.2, 2.6, 2.2], "range_without_RPBE": [1.8, 1.4, 1.2]}}}, "in_rev-vdW-DF2": {"apart": {"CCHCHCHC*": "C to 3 Al; C to 4 Al", "CCHCHCC*": "C to 3 Al (×2); C to 4 Al", "H*": "H to 2 Al"}, "along_the_path": {"before": {"eV_against_the_top_on_the_structures_mesh": -1.65, "parting_C6–H7_Å": 1.1, "bonded": "C to 4 Al; C to 3 Al"}, "top": {"eV_against_the_top_on_the_structures_mesh": 0.0, "parting_C6–H7_Å": 1.59, "bonded": "C to 4 Al; C to 1 Al; H to 1 Al; C to 3 Al"}, "after": {"eV_against_the_top_on_the_structures_mesh": -0.49, "parting_C6–H7_Å": 2.42, "bonded": "C to 4 Al; C to 1 Al; H to 1 Al; C to 3 Al"}}, "at_the_top": {"bonds_to_the_slab_Å": {"C1–Al(l)": [2.04, 2.1, 2.12, 2.12], "C6–Al(l)": [2.26], "H7–Al(l)": [1.8], "C8–Al(l)": [2.02, 2.06, 2.19]}, "own_bonds_Å": {"C1–C2": 1.47, "C2–H3": 1.1, "C2–C4": 1.37, "C4–H5": 1.09, "C4–C6": 1.42, "C6–C8": 1.33}, "bader_charge_e": "not given, as its basins were doubtful", "work_function_eV": {"the_layer_alone": 4.38, "with_it": 3.85}, "wavenumbers_cm-1": "1023i 121 218 255 298 342 382 409 476 512 621 643 708 780 863 988 1035 1052 1143 1332 1434 1586 3020 3060", "structure_Å": "C1 0.00 0.00 3.13; C2 0.27 0.15 4.57; H3 -0.27 -0.47 5.30; C4 1.20 1.05 5.02; H5 1.39 1.21 6.08; C6 1.84 1.89 4.07; H7 0.71 2.90 3.59; C8 2.84 2.10 3.23; Al(l) -1.35 -1.35 2.39; Al(l) -1.41 1.23 2.14; Al(l) 1.36 -1.40 2.30; Al(l) 1.29 1.19 1.98; Al(l) 0.19 3.82 2.13; Al(l) 2.90 3.92 2.27; Al(l) 4.33 1.17 2.22"}}, "notes_on_the_results": {"doubts": ["CCHCHCC* moves an atom of the slab or the layer by 1.29 Å, so it doesn't simply lie on the face as that was cut.", "The top moves an atom of the slab or the layer by 1.15 Å, so it doesn't simply lie on the face as that was cut."]}, "run_times": ["a search for a fragment's layers with the learned potential PET-MAD (84 atoms): 885 s on 16 vCPUs (AMD EPYC).", "anneals by molecular dynamics, and relaxations with a learned potential, and not DFT (80 atoms): 128 s on one shared H100.", "relaxations with a learned potential, and not DFT (80 atoms): 1 s on one shared H100.", "rev-vdW-DF2 relaxation of a slab in our DFT code, 4 runs (80 atoms): 44 to 65 s each on 16 vCPUs (AMD EPYC).", "rev-vdW-DF2 single point on a slab in our DFT code, with a search for lower electronic states, 4 runs (80 to 88 atoms): 15 to 290 s each on 16 vCPUs (AMD EPYC, Intel Xeon).", "a search for a fragment's poses with the learned potential PET-MAD (88 atoms): 880 s on 16 vCPUs (Intel Xeon).", "a search for a step's saddles with the learned potential PET-MAD (88 atoms): 1,381 s on 16 vCPUs (AMD EPYC).", "rev-vdW-DF2 search for a saddle and its ends in our DFT code, with the learned potential PET-MAD choosing the steps (88 atoms): 2,322 s on 16 vCPUs (Intel Xeon).", "r²SCAN+rVV10 single point on a slab in our DFT code, with a search for lower electronic states, 2 runs (80 to 88 atoms): 114 to 155 s each on 16 vCPUs (AMD EPYC, Intel Xeon).", "optB88-vdW single point on a slab in our DFT code, with a search for lower electronic states, 2 runs (80 to 88 atoms): 29 to 30 s each on 16 vCPUs (AMD EPYC).", "RPBE single point on a slab in our DFT code, with a search for lower electronic states, 2 runs (80 to 88 atoms): 28 to 34 s each on 16 vCPUs (AMD EPYC).", "rev-vdW-DF2 force constants of an adsorbate by finite differences in our DFT code, 2 runs (88 atoms): 799 to 919 s each on 16 vCPUs (Intel Xeon)."]}